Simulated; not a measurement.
{"step": "Al(C2H5)3I* → Al(C2H5)3* + I*", "face": "η₂-CuAl(001)", "about": "Part of a network of reactions for the thermal atomic layer deposition of CuAl on itself. The slab was cut from the crystal at rev-vdW-DF2's lattice (a = 12.064, b = 4.085, c = 6.914 Å), and is 11.3 Å thick, with its lowest 70% of atoms held and Al and Cu outermost. That cell is monoclinic, with β = 124.9°. In rev-vdW-DF2 it had the lowest surface energy of 43 endings of 6 low-index faces that aren't polar, each in its smallest cell, at chemical potentials midway between those of the film's equilibria with its two neighbouring solids. In rev-vdW-DF2's tests of this slab with Cl, CO and an adatom, a finer k-mesh than the energies' moved an energy of adsorption by up to 0.02 eV (1.6%), a wider cell (where the site was the same) by 0.01 eV (1.1%), and more held layers by 0.05 eV (3.6%), where the percentages are of those energies' mean size. The film is taken to be this form of the crystal, though it may grow in another, or be amorphous.", "method": "Plane-wave PAW DFT in our DFT code. rev-vdW-DF2 made the structures and vibrations, from starts that learned potentials proposed, and r²SCAN+rVV10, optB88-vdW and RPBE are single points on those structures. optB88-vdW is close kin to rev-vdW-DF2, so their agreement shows little, and RPBE has no dispersion, so it binds large fragments too weakly. A star marks what is adsorbed. Each fragment is alone in its cell on a clean face, where a film that grows is crowded and rough. Energies are electronic, with no zero-point energy unless they say so. The slab is Al60Cu55, with its lowest 80 atoms held, in a cell of 1.23 nm² by 32.5 Å, with a dipole correction. Its k-mesh is 2×2 shifted for structures and 3×3 shifted for energies, which are extrapolated from a Gaussian smearing of 0.2 eV. Each energy had a search for lower electronic states. rev-vdW-DF2's also tested for a magnet, and the other methods have spin only where it found one. Wavenumbers are with the slab held still, so by the reduced mass the stretch of a bond to one of its atoms is too low, by up to about half where that atom is much the lighter. Reactants and products are each at their lowest found, and apart, from runs that aren't among those timed here. For a metal complex that any cycle doses, a whole silane, H2, O2, O3 and N2O, that is only among the forms in which it lands from the gas. Atoms count as bonded within 1.22 times the sum of their covalent radii plus 0.1 Å, and hollows of different stacking aren't told apart.", "search": "The learned potential PET-MAD began 18 scans and 40 guesses with the bonds half made, and refined the lowest, which it also tried at 24 other places. Another learned potential climbed from 32 copies of the lowest tops. DFT tried 4 of the lowest paths, and a lower one may exist. Moves between sites and conformers are taken to be faster than the step. One calculator jumped between all these structures, which is the likely cause of any warning on its trajectory's energy.", "known_errors": ["Against 15 barriers of small molecules on Ru, Rh, Ir and NiAl, derived from measurements (three are those of functionals that match molecular beams, one of them RPBE), the mean absolute error was 0.41 eV (46% of the mean size) in rev-vdW-DF2, 0.50 (55%) in r²SCAN+rVV10, 0.35 (39%) in optB88-vdW and 0.16 (18%) in RPBE. On average rev-vdW-DF2 put the 7 from the gas 0.56 eV (77%) too low, the 5 splittings on the surface 0.29 eV (31%) too low and the 3 recombinations 0.28 eV (22%) too high. In rev-vdW-DF2, 29 differences between them of over 0.2 eV (0.87 on average) were 58% off, and 86% had the right sign. So rev-vdW-DF2 missed our pass mark (0.2 eV and 25%, with differences under 50% off and 85% right in sign). RPBE met it. Trends between faces are barely tested. No measured case had a halogen, a precursor or a large ligand, or was on Mo or a silicide.", "In all 26 whole reactions that were checked against tabulated enthalpies (of metal halides, carbonyls and RuO₄), all four methods put the way from the gaseous precursor to the film too far uphill, by a mean 1.6 to 1.9 eV a molecule (47% to 57% of the mean size). Their spread doesn't show this error, and how it's shared among the steps is unknown.", "A random 162 steps were searched again on PET-MAD alone, about three times as hard and from another seed. In rev-vdW-DF2 its top was over 0.1 eV lower (about 14% of a typical barrier) in 24, and that much higher in 11. Only 10 of the lower ones were converged saddles that lead to the products, and those were at most 0.5 eV lower.", "As a test of the program alone, VASP made r²SCAN+rVV10 single points on the same structures for 1099 steps of smaller fragments without spin. Its barriers differed from our DFT code's by a mean 0.004 eV (0.6% of their mean size), and by at most 0.03."], "outcome": "On the lowest proposed path DFT couldn't converge this step's saddle, so the barrier is only an estimate, which may be too high or too low. The top is no stationary point: DFT relaxed it with its reacting coordinates held where PET-MAD's path was highest, and with springs on any other bond within the adsorbate that was about to part. Its distances from the slab were held too, as a first relaxation slid away from that point or was otherwise unsound. ", "reaction_energy_eV": {"rev-vdW-DF2": -0.35, "r²SCAN+rVV10": -0.38, "optB88-vdW": -0.29, "RPBE": -0.16, "range": "0.22 eV, 75% of their mean size (0.09 eV without RPBE)", "signs": "agree"}, "in_rev-vdW-DF2": {"apart": {"Al(C2H5)3I*": "C to 1 Al; I to 1 Al", "Al(C2H5)3*": "Al to 2 Al and 1 Cu; C to 1 Al (×2)", "I*": "I to 2 Al"}, "at_the_top": {"bonds_to_the_slab_Å": {"I23–Al(s)": [2.82, 2.94]}, "own_bonds_Å": {"Al1–C2": 2.0, "C2–C5": 1.53, "Al1–C9": 1.98, "C9–C12": 1.54, "Al1–C16": 1.97, "C16–C19": 1.54}, "bader_charge_e": -0.84, "bader_charges_e": {"Al1": 2.21, "C2": -0.69, "C5": 0.03, "C9": -0.69, "C12": 0.03, "C16": -0.68, "C19": 0.04, "I23": -0.7}, "work_function_eV": {"clean": 4.09, "with_it": 3.95}, "largest_move_of_a_slab_atom_Å": 0.35, "wavenumbers_cm-1": "16i 28 32 38 52 57 65 70 80 91 96 106 109 126 148 181 193 196 237 274 315 464 523 573 608 636 685 853 883 893 899 931 939 981 995 1000 1091 1175 1180 1201 1202 1211 1352 1353 1364 1381 1387 1412 1428 1434 1435 1444 1448 1459 2764 2842 2860 2874 2878 2881 2928 2930 2940 2944 2964 2972 2976 2992 3012", "structure_Å": "Al1 0.00 0.00 3.68; C2 0.95 -1.37 2.57; H3 1.83 -0.81 2.16; H4 0.22 -1.57 1.74; C5 1.41 -2.70 3.16; H6 2.06 -2.56 4.03; H7 0.55 -3.32 3.47; H8 1.99 -3.30 2.42; C9 0.62 1.88 3.60; H10 0.23 2.41 4.48; H11 0.14 2.37 2.73; C12 2.15 2.07 3.51; H13 2.58 1.54 2.64; H14 2.43 3.13 3.41; H15 2.67 1.67 4.39; C16 -1.30 -0.56 5.05; H17 -2.09 0.21 5.10; H18 -0.76 -0.47 6.01; C19 -1.92 -1.97 4.94; H20 -2.65 -2.16 5.73; H21 -1.15 -2.75 5.02; H22 -2.43 -2.11 3.98; I23 -3.82 0.52 2.40; Al(s) -2.33 1.20 0.10; Al(s) -5.53 -0.35 0.17"}}, "run_times": ["a search for a fragment's poses with the learned potential PET-MAD (138 atoms): 2,154 s on 16 vCPUs (Intel Xeon).", "a search for a step's saddles with the learned potential PET-MAD (138 atoms): 2,991 s on 16 vCPUs (Intel Xeon).", "rev-vdW-DF2 search for a saddle and its ends in our DFT code, with the learned potential PET-MAD choosing the steps, 2 runs (138 atoms): 1,123 to 3,028 s each on 16 vCPUs (AMD EPYC).", "rev-vdW-DF2 relaxation of a slab in our DFT code (115 atoms): 109 s on 16 vCPUs (Intel Xeon).", "rev-vdW-DF2 single point on a slab in our DFT code, with a search for lower electronic states, 3 runs (115 to 138 atoms): 58 to 684 s each on 16 vCPUs (AMD EPYC, Intel Xeon).", "r²SCAN+rVV10 single point on a slab in our DFT code, with a search for lower electronic states, 2 runs (115 to 138 atoms): 227 to 233 s each on 16 vCPUs (AMD EPYC).", "optB88-vdW single point on a slab in our DFT code, with a search for lower electronic states, 2 runs (115 to 138 atoms): 67 to 77 s each on 16 vCPUs (AMD EPYC).", "RPBE single point on a slab in our DFT code, with a search for lower electronic states, 2 runs (115 to 138 atoms): 68 to 117 s each on 16 vCPUs (AMD EPYC, Intel Xeon).", "searches for saddles and their ends with a learned potential, and not DFT (138 atoms): 11 s on one shared H100.", "rev-vdW-DF2 relaxation of a held top in our DFT code, with the learned potential PET-MAD choosing the steps (138 atoms): 117 s on 16 vCPUs (AMD EPYC).", "rev-vdW-DF2 force constants of an adsorbate by finite differences in our DFT code, 4 runs (138 atoms): 858 to 1,152 s each on 16 vCPUs (AMD EPYC)."]}